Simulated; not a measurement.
{"formula": "CaRuO3", "space_group": "Cmcm", "property": "refractive index and optical absorption", "method": {"name": "r²SCAN by independent particles, moved to HSE06's gap, without excitons, local fields, phonons or spin–orbit coupling", "program": "dft", "known_error": "We have no test on magnets, and in our tests on 54 other crystals with direct gaps over 1.2 eV, it missed the refractive index measured below the gap by 3% on average."}, "notes": ["The onsets share the error of HSE06's gap. In our one test on a magnet of a 4d or 5d metal HSE06's gap was about 2 eV wider than the measured one, and in 44 magnetic insulators of 3d metals it missed by 0.7 eV on average.", "The remaining notes are on the crystal's structure and ground state.", "r²SCAN can choose the wrong magnetic order, or give one to a crystal that really has none."], "caution": "Some of these results are doubtful; see the notes after them.", "values": {"refractive_index_at_long_wavelengths": 2.68, "electronic_permittivity": 7.17, "refractive_index_at_589_nm": 2.7, "refractive_index_at_589_nm_by_polarisation": {"along a": 2.62, "along b": 2.43, "along c": 3.29}, "birefringence_at_long_wavelengths": 0.66, "birefringence_at_589_nm": 0.861, "abbe_number": null, "onset_of_direct_absorption_at_1_per_μm_eV": 1.84, "onset_above_band_gap_eV": 0.06, "onset_of_direct_absorption_at_10_per_μm_eV": 1.87, "direct_absorption_at_589_nm_per_μm": 15, "efficiency_of_an_ideal_solar_cell_0.5_μm_thick_by_direct_absorption_percent": 25.2}, "structure": {"cell": {"a": 3.132, "b": 9.772, "c": 7.289}, "sites": [["Ca", "4c", 0, 0.2499, 0.25], ["Ru", "4a", 0, 0, 0], ["O", "4c", 0, 0.929, 0.25], ["O", "8f", 0, 0.3728, 0.5514]], "relaxed_in": "r²SCAN", "starting_structure": "a calculated one from the Alexandria database"}, "ground_state": {"method": "r²SCAN", "program": "dft", "energy_above_hull_meV_per_atom": 0, "magnetic_order": "antiferromagnetic"}, "notes_on_the_results": {"notes": ["Every transition is moved up by 1.42 eV, which makes the least direct gap 1.84 eV, as in HSE06. The band gap in HSE06 is 1.78 eV, and without phonons nothing is absorbed between the two.", "The transition across r²SCAN's least direct gap is weak: its Kane energy 2|p|²/m is 0.16 eV, as a mean over polarisations (0.47 along a, 0.00 along b and 0.00 along c). No transition at that point up to 3.0 eV higher has a mean Kane energy of 1 eV. But absorption is strong just above that gap, so the transition across the least direct gap doesn't describe the edge.", "Some polarisation reaches 1 per μm at 1.84 eV, and at 2.17 eV all of them do, a spread of 0.33 eV. By axis, it is first reached at 1.84 eV along a, 2.17 eV along b and 1.91 eV along c.", "Up to 9 eV, the mean ε₂, smoothed, has peaks of 4.8 at 2.0 eV, 8.1 at 3.1 eV, 6.2 at 4.7 eV and 8.0 at 7.2 eV.", "Light of 589 nm lies above the direct gap, so the index there is the real part of a complex one, which we haven't tested and which can change fast with the wavelength. The mean index doesn't rise from 656 nm to 486, where it is 3.67 and 2.79, so it has no Abbe number.", "Sunlight (AM1.5G) offers 20.1 mA/cm² above the band gap of 1.78 eV, of which a film 500 nm thick on a mirror, with no reflection at its front, absorbs 18.5 by direct transitions. With only the radiative loss of a perfect absorber with that gap, a film's efficiency would be 25.2%. That is as uncertain as the absorption near the edge.", "The shift exceeds the gap that it corrects, so the strength of the absorption near the edge is uncertain. Where that absorption is strong, the index is uncertain too, even at long wavelengths. In a magnet one shift for all transitions is crude, and those within an ion's own shell, which colour many such crystals, are missing.", "The order of its spins splits polarisations that the given structure makes alike, so the spread of the onsets is unsure, and the birefringence may owe something to that order.", "HSE06 can hold up moments and open a false gap in a compound of a 4d or 5d metal that is really a metal, as many ruthenates and molybdates are.", "The remaining notes are on the crystal's structure and ground state.", "Without a U, the gap in r²SCAN of a compound with moments on an open d shell can be several times too narrow.", "The ground state leaves out spin–orbit coupling, which is strong on Ru, and can change or remove the moments, and with them the order and any gap."]}, "run_times": {"this_property": ["HSE06 single point with band energies (20 atoms, 36 k-points, bands at 5 k-points, spin-polarised): 45 s on 16 vCPUs (AMD EPYC).", "r²SCAN single point with independent-particle optics, 2 runs (20 atoms, 180 k-points, spin-polarised): 25 s (1 k-point for the optics, 63 empty bands) and 22 min (93 empty bands) on 16 vCPUs (AMD EPYC).", "Together these used 6.2 vCPU-hours."]}}